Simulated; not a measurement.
{"formula": "CoRuAlGe", "space_group": "F-43m", "property": "plasma frequency and Fermi velocity", "method": {"name": "r²SCAN", "program": "The DFT code and BoltzTraP2 26.3.1", "known_error": "In our tests on 28 metals, its plasma frequencies missed the measured ones by 13% in the median and were mostly too high, most of all in the magnets Fe and FeSn, at 1.7 and 2.6 times the measured."}, "notes": ["BoltzTraP2 interpolated the bands from 189 irreducible k-points. The sums over the Fermi surface are at 300 K, without spin–orbit coupling. The plasma frequency is Drude's, unscreened. All electrons are taken to have one mean free path λ, which isn't calculated. Correlations that make electrons heavier are left out.", "These are the figures of the magnetic order that is given, and can change much with that order.", "The remaining notes are on the crystal's structure and ground state.", "r²SCAN puts the magnetic metals Cr, Fe and Co too low in energy beside many of their compounds, so one that has been made can seem unstable, most of all where that element is among its competing phases.", "r²SCAN can give a metal moments that are too large, or that the real one lacks, and can choose the wrong order."], "caution": "The crystal's structure or ground state is in some doubt; see the notes after the results.", "structure": {"cell": {"a": 5.848}, "sites": [["Co", "4a", 0, 0, 0], ["Ru", "4b", 0.5, 0.5, 0.5], ["Al", "4c", 0.25, 0.25, 0.25], ["Ge", "4d", 0.75, 0.75, 0.75]], "relaxed_in": "r²SCAN", "starting_structure": "a calculated one from the Alexandria database"}, "values": {"plasma_frequency_eV": 4.06, "rms_fermi_velocity_1e5_m_per_s": 5.29, "resistivity_times_mean_free_path_1e-16_ohm_m2": 18.4}, "ground_state": {"method": "r²SCAN", "program": "dft", "energy_above_hull_meV_per_atom": 98, "magnetic_order": "antiferromagnetic"}, "notes_on_the_results": {"notes": ["On their own k-mesh, these sums have 0.28 states per eV and atom at the Fermi level.", "The remaining notes are on the crystal's structure and ground state.", "In its magnetic order, a distortion strains the crystal by up to 0.3%, which is averaged out in the structure that is given."]}, "run_times": {"this_property": ["r²SCAN single point with band energies, 3 runs (8 atoms, 864 k-points, spin-polarised): from 13 s (bands at 84 k-points) to 26 s (bands at 320 k-points) on 16 vCPUs, summing to 64 s.", "BoltzTraP2, band interpolation and Boltzmann transport, 2 runs (8 atoms, 12 bands): 10 s (84 irreducible k-points) and 12 s (189 irreducible k-points) on 4 vCPUs (Intel Xeon).", "Together these used 19 vCPU-minutes."]}}